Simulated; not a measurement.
{"material": "amorphous H₃₇B₃₆Si₂₇ at 2.069 g/cm³", "family": "covalent amorphous films", "design": {"base": "B", "second": "H", "second_percent": 37, "third": "Si", "third_percent": 27, "fourth": null, "fourth_percent": 0, "packing": 100}, "nominal_atomic_percent": {"B": 36.0, "H": 37.0, "Si": 27.0}, "method": "One cell of this glass, which learned potentials quenched from the melt and DFT then relaxed. One cell's values scatter about the glass's. Springs hindered gas molecules from forming while it was hot, and where there is Si they also hinder any O from bonding to C or H. The density is an input. So fast a quench leaves far more dangling bonds than a real film has, and the composition may really crystallise or unmix. VASP then calculated the cells in r²SCAN+rVV10 at one k-point, without spin. A cell counts as relaxed if no force is over 0.15 eV/Å. A learned potential proposes how the ions follow a strain or a field, and directions in which it slides are pinned. That can leave one cell's modulus a fifth too high. The moduli are Voigt's averages, an upper bound. Neighbours are counted within 0.4 Å of the sum of their covalent radii but not across four-membered rings, and their means are over the atoms other than hydrogen. The mean bond length averages each kind of bond's median, and leaves out bonds to hydrogen. The formation energy is from the elements' crystals and molecules, whose runs had their own cutoff and k-meshes, with no correction. The electrons' responses are plain r²SCAN's. The spectrum is of independent electrons on a finer mesh, with the empty bands raised by HSE06's shift. The index is at 633 nm, from ε∞ in a finite field, with that spectrum's dispersion. A defect's absorption can pull a cell's index below √ε∞.", "check_against_measurements": {"summary": "Against measurements on deposited films, at their measured densities, this method's mean error, and its root-mean-square error in a change, were: Young's modulus 15% high and 31% (9 cases, and 4 with no value); index 31% high and 76% (10 cases, and 7 with no value); dielectric constant κ 4% low and 23% (13 cases, and 1 with no value). Over amorphous materials of all sorts, they were 1% high and 2% for 50 bond lengths, and 1% high and 13% for 53 coordination numbers. The index did no better than predicting no change. No formation energy or thermal conductivity was compared.", "properties": {"Young's modulus": {"bar": "missed, with an error in a change of 31%, against a bar of 22% and 143% for predicting no change", "least_change_taken_as_resolved": "37%"}, "dielectric constant κ": {"bar": "missed, with an error in a change of 23%, against a bar of 15% and 40% for predicting no change", "least_change_taken_as_resolved": "27%"}, "mean bond length": {"bar": "missed, with an error in a change of 2.7% among films, against a bar of 2% and 22% for predicting no change", "least_change_taken_as_resolved": "4%"}, "mean coordination number": {"bar": "missed, with an error in a change of 13% (15% among films), against a bar of 10% and 69% for predicting no change", "least_change_taken_as_resolved": "17%"}}, "failed": {"refractive index": "an error in a change of 76%, against a bar of 3.5% and 18% for predicting no change"}}, "atoms_in_the_cell": {"B": 48, "H": 50, "Si": 37}, "density_g_per_cm3": 2.069, "youngs_modulus_gpa": 110.907, "mean_coordination": 5.153, "mean_bond_length_angstrom": 1.977, "formation_energy_ev_per_atom": 0.142, "pressure_gpa": 5.299, "bulk_modulus_gpa": 75.578, "shear_modulus_gpa": 44.171, "failures": [], "structure_from_the_learned_potential": {"cubic_cell_side_angstrom": 10.888, "positions_angstrom": {"B": [[1.622, 10.799, 7.538], [10.728, 1.511, 6.076], [0.468, 5.457, 1.737], [1.775, 6.681, 0.828], [6.517, 4.508, 0.156], [3.024, 0.798, 6.976], [3.811, 6.393, 3.086], [0.211, 0.939, 7.701], [2.104, 10.658, 5.872], [1.861, 8.582, 3.195], [1.246, 2.439, 5.526], [6.065, 1.721, 10.822], [0.224, 8.304, 2.752], [5.735, 2.787, 8.252], [1.879, 1.505, 8.112], [6.325, 1.452, 9.176], [3.315, 4.82, 2.527], [1.614, 4.641, 2.907], [10.772, 6.581, 3.088], [5.35, 3.26, 0.205], [9.178, 5.932, 3.95], [5.536, 4.151, 9.505], [0.386, 10.743, 6.317], [6.587, 4.844, 3.875], [8.177, 4.834, 3.193], [2.494, 2.446, 6.751], [7.326, 4.945, 9.595], [7.441, 2.377, 8.275], [6.985, 2.949, 0.685], [7.43, 6.305, 3.44], [2.127, 5.032, 1.296], [2.762, 5.391, 4.025], [6.911, 4.03, 8.19], [3.021, 7.706, 2.193], [0.18, 7.148, 1.461], [4.954, 2.38, 9.697], [8.179, 3.871, 10.749], [0.826, 7.596, 4.165], [9.444, 4.108, 4.184], [1.468, 8.273, 1.561], [1.134, 5.897, 4.167], [1.012, 0.788, 4.948], [8.35, 3.602, 9.069], [2.636, 1.365, 5.357], [2.515, 7.153, 4.072], [7.778, 2.139, 10.092], [0.793, 2.496, 7.192], [3.41, 6.161, 1.424]], "H": [[9.608, 1.753, 5.769], [1.838, 6.839, 10.546], [9.307, 4.771, 6.715], [8.902, 3.756, 5.271], [4.016, 3.883, 2.551], [1.272, 3.549, 3.136], [10.575, 9.798, 6.273], [4.434, 3.463, 0.898], [3.119, 4.819, 5.006], [4.129, 0.514, 7.317], [4.639, 4.907, 9.315], [10.241, 7.338, 0.654], [5.692, 4.443, 3.197], [2.245, 9.649, 3.512], [6.245, 5.385, 0.908], [4.254, 6.221, 0.57], [1.874, 9.75, 8.086], [1.137, 3.4, 4.884], [3.828, 2.067, 9.613], [9.439, 3.659, 8.637], [8.644, 1.35, 10.296], [1.494, 9.197, 0.794], [9.322, 6.258, 5.078], [0.736, 5.45, 5.192], [9.765, 10.088, 4.644], [6.263, 0.314, 8.858], [10.244, 0.784, 8.507], [4.907, 6.66, 3.422], [0.424, 7.997, 5.235], [8.81, 7.928, 1.973], [5.006, 2.673, 7.339], [2.578, 9.628, 5.526], [2.809, 6.708, 9.016], [7.263, 2.818, 1.812], [2.178, 1.703, 9.235], [5.745, 0.734, 0.574], [5.071, 2.256, 2.373], [10.343, 9.183, 2.835], [8.327, 4.641, 2.037], [2.939, 7.627, 5.115], [3.189, 3.387, 6.894], [2.205, 4.278, 0.384], [3.442, 1.529, 4.497], [8.064, 1.826, 7.434], [9.509, 6.803, 3.099], [9.453, 9.179, 1.265], [10.584, 3.938, 4.382], [6.941, 4.554, 7.028], [0.293, 3.57, 7.663], [3.884, 8.5, 1.925]], "Si": [[8.368, 9.987, 4.224], [0.958, 4.307, 9.066], [9.432, 6.146, 7.222], [5.796, 7.021, 8.289], [6.846, 10.769, 5.811], [7.748, 3.051, 4.134], [0.202, 0.431, 0.233], [10.306, 6.082, 9.386], [0.572, 7.156, 7.11], [4.04, 8.122, 6.345], [2.071, 1.574, 1.38], [9.673, 2.408, 2.69], [3.883, 0.186, 0.956], [9.984, 3.998, 0.969], [5.076, 10.035, 2.63], [0.637, 2.665, 10.739], [4.908, 9.279, 8.191], [2.372, 5.805, 7.913], [7.272, 7.894, 4.567], [6.093, 1.993, 5.312], [5.839, 4.345, 5.626], [5.152, 7.871, 10.411], [0.588, 0.983, 2.991], [10.77, 8.329, 8.944], [4.424, 5.882, 6.813], [7.172, 9.656, 7.788], [8.13, 6.701, 10.211], [8.863, 10.319, 0.555], [7.586, 7.178, 1.63], [5.372, 9.196, 4.795], [8.589, 9.028, 9.494], [5.912, 1.291, 3.093], [1.386, 9.804, 9.768], [3.645, 9.581, 10.098], [8.074, 0.64, 2.451], [7.611, 7.539, 6.858], [6.505, 9.093, 0.976]]}}, "structure_relaxed_by_dft": {"cubic_cell_side_angstrom": 10.888, "positions_angstrom": {"B": [[1.618, 10.813, 7.53], [10.717, 1.578, 6.099], [0.357, 5.521, 1.678], [1.793, 6.729, 0.814], [6.482, 4.483, 0.088], [3.019, 0.811, 6.958], [3.766, 6.249, 3.021], [0.225, 0.975, 7.72], [2.064, 10.715, 5.847], [1.898, 8.578, 3.163], [1.246, 2.514, 5.546], [6.192, 1.665, 10.806], [0.244, 8.375, 2.719], [5.778, 2.67, 8.214], [1.89, 1.518, 8.119], [6.446, 1.382, 9.157], [3.178, 4.706, 2.472], [1.466, 4.654, 2.86], [10.746, 6.659, 3.031], [5.385, 3.17, 0.171], [9.073, 5.948, 3.917], [5.503, 4.034, 9.462], [0.359, 10.792, 6.319], [6.51, 4.824, 3.857], [8.08, 4.845, 3.14], [2.511, 2.478, 6.766], [7.237, 4.943, 9.499], [7.507, 2.348, 8.221], [7.048, 2.95, 0.621], [7.32, 6.307, 3.414], [1.99, 5.044, 1.245], [2.656, 5.313, 3.978], [6.878, 3.977, 8.099], [3.013, 7.607, 2.153], [0.163, 7.225, 1.41], [5.028, 2.244, 9.675], [8.188, 3.905, 10.659], [0.819, 7.635, 4.133], [9.368, 4.106, 4.17], [1.501, 8.267, 1.55], [1.051, 5.919, 4.14], [0.979, 0.857, 4.935], [8.354, 3.65, 8.965], [2.619, 1.418, 5.351], [2.5, 7.099, 3.97], [7.867, 2.153, 10.035], [0.811, 2.547, 7.229], [3.37, 6.035, 1.373]], "H": [[9.599, 1.848, 5.799], [1.864, 6.896, 10.533], [9.776, 5.038, 6.596], [8.84, 3.819, 5.291], [3.822, 3.714, 2.501], [1.007, 3.595, 3.072], [10.532, 9.848, 6.261], [4.465, 3.333, 0.882], [2.999, 4.762, 4.983], [4.125, 0.501, 7.277], [4.576, 4.738, 9.27], [10.21, 7.487, 0.635], [5.618, 4.382, 3.18], [2.335, 9.633, 3.466], [6.191, 5.355, 0.849], [4.177, 6.035, 0.499], [1.816, 9.868, 8.232], [1.153, 3.481, 4.905], [3.936, 1.81, 9.593], [9.416, 3.831, 8.481], [8.793, 1.446, 10.256], [1.671, 9.319, 0.95], [9.289, 6.279, 5.027], [0.631, 5.509, 5.173], [9.629, 9.959, 4.704], [6.373, 0.237, 8.853], [10.279, 0.814, 8.558], [4.855, 6.513, 3.387], [0.393, 8.058, 5.158], [8.763, 7.833, 1.99], [5.041, 2.467, 7.311], [2.499, 9.719, 5.386], [3.154, 6.434, 9.346], [7.359, 2.836, 1.745], [2.194, 1.68, 9.252], [5.931, 0.7, 0.593], [5.15, 2.336, 2.356], [10.381, 9.279, 2.783], [8.214, 4.63, 1.987], [3.083, 7.483, 4.935], [3.231, 3.408, 6.911], [2.019, 4.351, 0.265], [3.428, 1.588, 4.486], [8.11, 1.816, 7.348], [9.481, 6.797, 3.04], [9.35, 9.282, 1.374], [10.511, 4.002, 4.439], [6.982, 4.521, 6.941], [0.295, 3.635, 7.659], [3.914, 8.351, 1.879]], "Si": [[8.244, 9.972, 4.215], [0.962, 4.238, 9.147], [9.914, 6.427, 7.12], [6.114, 6.857, 8.442], [6.723, 10.762, 5.823], [7.681, 3.066, 4.204], [0.126, 0.422, 0.535], [10.288, 6.082, 9.396], [1.245, 7.429, 7.257], [3.685, 8.143, 6.526], [2.215, 1.827, 1.463], [9.692, 2.484, 2.719], [3.723, 0.129, 1.131], [9.925, 4.045, 0.942], [5.037, 10.029, 2.759], [0.606, 2.61, 10.823], [5.002, 9.187, 8.233], [2.549, 5.684, 8.196], [7.117, 7.868, 4.616], [6.003, 2.029, 5.377], [5.723, 4.392, 5.617], [5.102, 7.832, 10.37], [0.629, 1.039, 2.933], [0.105, 8.271, 9.075], [4.506, 5.967, 6.968], [7.258, 9.62, 7.724], [8.16, 6.746, 10.193], [8.489, 10.201, 0.619], [7.502, 7.171, 1.609], [5.183, 9.158, 4.957], [8.761, 9.088, 9.406], [5.866, 1.307, 3.125], [1.44, 9.732, 10.231], [3.761, 9.73, 10.082], [8.057, 0.733, 2.517], [7.805, 7.506, 6.826], [6.384, 9.079, 1.036]]}}, "run_times": ["melt and quenches on learned NEPs in LAMMPS, and an anneal on PET-MAD-S 1.6, 6 runs (134 to 137 atoms): 7,861 to 13,500 s each on 4 vCPUs (AMD EPYC).", "r²SCAN+rVV10 relaxation in VASP, 6 runs (134 to 137 atoms): 554 to 1,018 s each on 16 vCPUs (AMD EPYC, Intel Xeon).", "r²SCAN response to a field in VASP, 4 runs (134 to 137 atoms): 583 to 1,069 s each on 16 vCPUs (AMD EPYC, Intel Xeon).", "r²SCAN+rVV10 force constants in VASP, 3 runs (134 to 137 atoms): 417 to 792 s each on 16 vCPUs (AMD EPYC, Intel Xeon).", "r²SCAN+rVV10 elastic constants in VASP, 5 runs (134 to 137 atoms): 686 to 1,205 s each on 16 vCPUs (AMD EPYC, Intel Xeon).", "HSE06 levels in VASP, 4 runs (134 to 137 atoms): 51 to 103 s each on 16 vCPUs (AMD EPYC, Intel Xeon).", "r²SCAN optical spectrum in VASP, 4 runs (134 to 137 atoms): 234 to 413 s each on 16 vCPUs (AMD EPYC, Intel Xeon).", "r²SCAN+rVV10 force constants in VASP, with no result: 781 s on 16 vCPUs (AMD EPYC).", "r²SCAN+rVV10 elastic constants in VASP, with no result: 372 s on 16 vCPUs (AMD EPYC)."]}